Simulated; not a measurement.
{"formula": "ZrRh5As", "space_group": "P4/mmm", "property": "optical response and colour of a metal", "method": {"name": "r²SCAN", "program": "dft", "known_error": "In our tests on 21 metals, its reflectance near 633 nm missed the measured one by 4 percentage points in the median, but by 19 to 28 in copper, TiN and AuAl₂, and in an earlier test by 38 in VN."}, "notes": ["The spectrum is that of independent particles, without local fields or spin–orbit coupling. The free electrons' damping isn't calculated, but taken as 0.1 eV. The transitions between bands are smeared by 0.1 eV, and their lifetimes, which would smooth peaks and dips, are left out.", "A reflectance is a flat surface's at normal incidence, and the colour is that of its mirror reflection in daylight. They and ε are means over polarisations. The film is free-standing and has that mean ε, and the sunlight is AM1.5G. The sphere is far smaller than the wavelength, and a value for a range is a mean over photon energy. The dip is the lowest clear local minimum from 390 to 750 nm, and its place is only rough.", "The lowest plasmon is taken as the first energy at which ε₁ rises through zero with an ε₂ under 2, or under 5 if that zero is sharp. The strongest peak of energy loss can lie far higher. Over 8 eV ε₁ often grazes zero, so the plasmon can be many eV wide, and another zero could have counted. Its energy hasn't been tested against measurement."], "structure": {"cell": {"a": 3.962, "c": 6.838}, "sites": [["Zr", "1a", 0, 0, 0], ["Rh", "1c", 0.5, 0.5, 0], ["Rh", "4i", 0, 0.5, 0.287], ["As", "1d", 0.5, 0.5, 0.5]], "relaxed_in": "r²SCAN", "starting_structure": "a calculated one from the Alexandria database"}, "values": {"unscreened_plasma_energy_of_free_electrons_eV": 4.71, "least_unscreened_plasma_energy_over_polarisations_eV": 4.51, "polarisation_of_plasmon_and_onset": "along c", "lowest_plasmon_eV": 21.48, "interband_onset_eV": null, "reflectance_percent": {"450 nm": 57, "550 nm": 54, "633 nm": 51, "650 nm": 51}, "permittivity_at_633_nm": {"ε1": 5.7, "ε2": 22}, "dip_in_reflectance": {"wavelength_nm": 630, "reflectance_percent": 51}, "interband_ε2": {"0.5 eV": 63, "0.75 eV": 45, "1 eV": 40, "1.25 eV": 30, "1.5 eV": 22, "2 eV": 21, "3 eV": 18, "5 eV": 12}, "colour_CIELAB": {"L*": 78, "a*": -2, "b*": -3, "C*": 4}, "sunlight_absorbed_by_an_opaque_piece_percent": 40, "daylight_through_a_10_nm_film_percent": 18, "width_of_hyperbolic_range_eV": 0.0, "absorption_of_a_small_sphere_in_water_um2_per_um3": {"400 to 700 nm": 11, "700 to 1350 nm": 5.1}, "mean_interband_ε2_from_800_to_2500_nm": 39}, "ground_state": {"method": "r²SCAN", "program": "dft", "energy_above_hull_meV_per_atom": 26, "magnetic_order": "none"}, "notes_on_the_results": {"notes": ["The free electrons' plasma energy is 4.71 eV (4.5 across c and 5.1 along c). The plasmon is given for light polarised along c, where the crystal conducts best. That polarisation's ε₁ first rises through zero at 1.77 eV, but with an ε₂ of 15 that is too damped to count as a plasmon. The lowest zero that is sharp, or has little loss, is the plasmon at 21.48 eV.", "Up to 8 eV, the mean ε₂ of the transitions between bands has a local peak of 27 at 2.4 eV. For light polarised along c, the ε₂ of the transitions between bands is already over 1 at 0.3 eV, the lowest energy that is looked at, so no onset is given. A clear window, in which it stays under 1 just above the plasmon, is looked for only where the plasmon lies under 5 eV.", "At 633 nm, depending on the polarisation, it reflects 53% across c and 48% along c, a contrast of 5 points.", "The absorption of a small sphere of it in water has no strong, clear peak between 0.5 and 5 eV, but rises to 44 μm² per μm³ by 5 eV. The sphere's plasmon needs ε₁ near −3.5 and a small ε₂.", "From 2.52 eV to 3.28 eV, ε₁ is negative for one polarisation and positive for another, and that is the widest of several such stretches. But to count as hyperbolic it has to be larger in size than ε₂ in both, and no such range is 0.05 eV wide. Within that stretch it comes nearest at 2.88 eV, where ε is −8.2 + 20i across c and 5.6 + 16i along c."]}, "run_times": {"this_property": ["r²SCAN single point with independent-particle optics (7 atoms, 576 k-points, 122 bands, k·p interpolation between the k-points): 2.5 min on 4 vCPUs (Intel Xeon)."]}}